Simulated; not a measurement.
{"formula": "TlYbSe2", "space_group": "R-3m", "property": "electric field gradients and quadrupole couplings", "method": {"name": "r²SCAN+rVV10", "program": "dft", "known_error": "In our tests on 74 crystals, none a known magnet or with a U, 83 quadrupole couplings lay typically 10% from the measured ones, but small ones can be far off, and in four salts with nearly degenerate d orbitals Fe's Mössbauer splittings were mostly 1.6 to 3 times too large."}, "notes": ["The gradients are for atoms at rest. Vzz is the tensor's principal value of largest size.", "Spin–orbit coupling is left out, which can move the gradients at and beside Tl and Yb. In our tests it moved some heavy elements' by next to nothing, and Bi's in Bi₂Se₃ by over half.", "We haven't compared a gradient at Tl with measurement, so the known error doesn't cover it.", "The gradients are those of the magnetic state, whose order, uneven filling of the orbitals or slight distortion can give a site a gradient or an asymmetry that the structure's symmetry forbids. Where it makes a site's atoms differ, the largest is given.", "The remaining notes are on the crystal's structure and ground state.", "r²SCAN binds trivalent Yb too weakly, by about 0.6 eV for each Yb atom beyond its usual error, and divalent YbCl₂ by 0.4, in our tests against measurement. It also puts Yb's filled 4f levels too high, which narrows the gap of a compound of divalent Yb or closes it.", "r²SCAN+rVV10 can give a metal moments that are too large, or that the real one lacks, and can choose the wrong order."], "caution": "Some of these results are doubtful; see the notes after them.", "values": {"sites": {"Tl": {"Vzz_1e21_V_per_m2": -5.7, "asymmetry": 0.12}, "Yb": {"Vzz_1e21_V_per_m2": null}, "Se": {"Vzz_1e21_V_per_m2": 10.4, "asymmetry": 0.03, "Vzz_axis": "along c"}}}, "structure": {"cell": {"a": 4.147, "c": 22.252}, "sites": [["Tl", "3a", 0, 0, 0], ["Yb", "3b", 0, 0, 0.5], ["Se", "6c", 0, 0, 0.2355]], "relaxed_in": "r²SCAN+rVV10", "starting_structure": "a calculated one from the Materials Project"}, "ground_state": {"method": "r²SCAN+rVV10", "program": "dft", "energy_above_hull_meV_per_atom": 0, "magnetic_order": "antiferromagnetic"}, "notes_on_the_results": {"notes": ["In 10²¹ V/m², Vzz comes out as −1.19 (asymmetry 0.84) at Yb. That isn't given as a value, since the f shell may be partly filled, and this calculation can't be relied on for which of its orbitals are filled.", "By Löwdin's projections, Se's p orbital along the axis of Vzz holds 1.45 electrons, and the two across it 1.56 each on average. These counts move charge from anions to cations, so they compare only between sites with like neighbours, and to about 0.03 electron. In our tests an imbalance of under 0.2 electron followed the gradient poorly.", "At Tl, a coarser mesh of k-points may change the gradient by up to a quarter, or by 0.04 × 10²¹ V/m² where it is small.", "Where the asymmetry is near 1, Vzz's sign and axis say little.", "The remaining notes are on the crystal's structure and ground state.", "With an open 4f shell on Yb, the crystal may really have a gap: in our tests r²SCAN left none in NaYbS₂, to which HSE06 gave 2.2 eV.", "Spin–orbit coupling takes the ground state's density of states at the Fermi level from 0.66 to 0.83 per eV per atom. So large a change may come from a sharp peak, and is then unreliable."]}, "run_times": {"this_property": ["r²SCAN+rVV10 single point with electric field gradients, 2 runs (8 atoms, spin-polarised): 2.1 min (972 k-points) and 4.4 min (1,920 k-points) on 16 vCPUs (AMD EPYC).", "r²SCAN+rVV10 single point (8 atoms, 1,024 k-points, spin-polarised): 4.4 min on 16 vCPUs (AMD EPYC).", "Together these used 2.9 vCPU-hours."]}}